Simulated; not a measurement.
{"step": "Si3H8* → SiH3SiHSiH3* + H*", "covered_by": "(EtCp)*, 3 in the cell, or 1.9 a nm²", "abbreviations": {"EtCp": "ethylcyclopentadienyl, C7H9"}, "face": "CoSi(100)", "about": "Part of a network of reactions for the thermal atomic layer deposition of CoSi on itself. The slab was cut from the crystal at rev-vdW-DF2's lattice (a = 4.419 Å), and is 7.5 Å thick, with its lowest 50% of atoms held and Co and Si outermost. In rev-vdW-DF2 it had the lowest surface energy, by only 1 to 3%, of 29 endings of 6 low-index faces that aren't polar, each in its smallest cell, at chemical potentials midway between those of the film's equilibria with its two neighbouring solids. In rev-vdW-DF2's tests of this slab with Cl, CO and an adatom, a finer k-mesh than the energies' moved an energy of adsorption by up to 0.008 eV (0.5%), a wider cell (where the site was the same) by 0.005 eV (0.3%), and more held layers by 0.01 eV (0.7%), where the percentages are of those energies' mean size. The clean slab has no moment in rev-vdW-DF2, but r²SCAN+rVV10 has a magnetic state that is 20 meV an atom lower, which isn't used.", "method": "Plane-wave PAW DFT in our DFT code. rev-vdW-DF2 made the structures and vibrations, from starts that learned potentials proposed, and r²SCAN+rVV10, optB88-vdW and RPBE are single points on those structures. optB88-vdW is close kin to rev-vdW-DF2, so their agreement shows little. RPBE has no dispersion, so it binds large fragments too weakly, to the slab and to each other. A star marks what is adsorbed. Energies are electronic, with no zero-point energy unless they say so. PET-MAD ran with D3 dispersion. The slab is Co64Si64, with its lowest 64 atoms held, in a cell of 1.56 nm² by 25 Å, with a dipole correction. Its k-mesh is 2×2 shifted for structures and 2×2 shifted for energies, which are extrapolated from a Gaussian smearing of 0.2 eV. Each energy had a search for lower electronic states. rev-vdW-DF2's also tested for a magnet, and the other methods have spin only where it found one. In a bond or a structure the slab's atoms are marked (s) and the layer's (l), and z is from the slab's highest atom under the layer alone. Atoms count as bonded within 1.22 times the sum of their covalent radii plus 0.1 Å, and hollows of different stacking aren't told apart. Wavenumbers are with the slab held still, so by the reduced mass the stretch of a bond to one of its atoms is too low, by up to about half where that atom is much the lighter. The layer is held still too, so the stretch of a heavy atom's bond to one of its light atoms can be several times too low. The layer's copies are spectators, and whatever the equation names is added to them. Every structure has that same count, which stay whole on the slab but are arranged anew, and its energy is taken against the layer alone, as its own search arranged it, which needn't be the lowest way. What is added can squeeze the spectators into the rest of a small cell, which can cost more than on a wide face at this coverage. Only a metal atom that is added, bare or in a complex, may bond to spectators, and not if one of its ligands is their like. Any other bond to one counts as another species, and so as another step. Whether such a layer would form, or last at a process's temperature, isn't tested here. Each reactant and product is at its lowest found, in a cell of its own with the whole layer. But Si3H8* was sought by landing the free molecule, so a lower form may lie behind a barrier. A path may pass through such a form, and the values still count from the given one.", "the_layer_alone_in_rev-vdW-DF2": {"copies_by_their_bonds": {"C to 1 Co (×2); C to 1 Si": 3}}, "search": "The learned potential PET-MAD began 18 scans and 40 guesses with the bonds half made, tried tops in 64 further arrangements of the spectators, and refined the lowest. DFT tried 2 of its lowest paths, and a lower one may exist. Moves between sites, of the spectators too, are taken to be faster than the step.", "known_errors": ["Against 15 barriers of small molecules on Ru, Rh, Ir and NiAl, derived from measurements (three are those of functionals that match molecular beams, one of them RPBE), the mean absolute error was 0.41 eV (46% of the mean size) in rev-vdW-DF2, 0.50 (55%) in r²SCAN+rVV10, 0.35 (39%) in optB88-vdW and 0.16 (18%) in RPBE. On average rev-vdW-DF2 put the 7 from the gas 0.56 eV (77%) too low, the 5 splittings on the surface 0.29 eV (31%) too low and the 3 recombinations 0.28 eV (22%) too high. In rev-vdW-DF2, 29 differences between them of over 0.2 eV (0.87 on average) were 58% off, and 86% had the right sign. So rev-vdW-DF2 missed our pass mark (0.2 eV and 25%, with differences under 50% off and 85% right in sign). RPBE met it. Trends between faces are barely tested. No measured case had a halogen, a precursor or a large ligand, or was on Mo or a silicide.", "That check is of clean faces. Among spectators only two values were checked, water's binding among O on Ru and CO's barrier to burning among O on Rh (with 0.44 of a layer, against the measured 0.5), and the mean absolute error was 0.18 eV (20% of the mean size) in rev-vdW-DF2, 0.33 (37%) in r²SCAN+rVV10, 0.18 (21%) in optB88-vdW and 0.27 (30%) in RPBE. These are too few for a pass.", "A lower arrangement may exist. A fragment that is no step's reactant has seldom had such a start.", "Of 161 random states and tops on covered faces, a search twice as long from another seed found one lower by over 0.1 eV for 29 (18%), by 1.12 eV at most, and only a higher one for 25. It found one for 1 of the 2 that had none.", "In 14 random cases with no spin in the narrower cells, VASP's r²SCAN+rVV10 gave the saddles' heights over their two ends within 0.008 eV of this program's on average (1.0% of their mean size), and 0.04 eV at worst."], "outcome": "The top is a saddle that was converged on DFT's forces, with a negative curvature along its mode. DFT relaxations from its two sides gave the structures before and after it. Those could stop at 0.05 eV/Å, so either may be a shelf and no true minimum.", "top_above_the_reactants_eV": {"covered": {"r²SCAN+rVV10": 0.55, "optB88-vdW": 0.56, "RPBE": 0.6}, "clean": {"rev-vdW-DF2": 0.29, "r²SCAN+rVV10": 0.31, "optB88-vdW": 0.31, "RPBE": 0.31}}, "top_above_the_free_molecule_eV": {"covered": {"rev-vdW-DF2": -2.37, "r²SCAN+rVV10": -2.83, "optB88-vdW": -2.08, "RPBE": -0.65, "range": "2.18 eV, 110% of their mean size (0.75 eV without RPBE)", "signs": "agree"}, "clean": {"rev-vdW-DF2": -3.18, "r²SCAN+rVV10": -3.7, "optB88-vdW": -2.84, "RPBE": -1.79}}, "top_above_the_products_eV": {"covered": {"r²SCAN+rVV10": 1.0, "optB88-vdW": 0.89, "RPBE": 0.89}, "clean": {"rev-vdW-DF2": 0.7, "r²SCAN+rVV10": 0.73, "optB88-vdW": 0.62, "RPBE": 0.69}}, "reaction_energy_eV": {"covered": {"rev-vdW-DF2": -0.41, "r²SCAN+rVV10": -0.44, "optB88-vdW": -0.34, "RPBE": -0.29, "range": "0.15 eV, 41% of their mean size (0.10 eV without RPBE)", "signs": "agree"}, "clean": {"rev-vdW-DF2": -0.41, "r²SCAN+rVV10": -0.42, "optB88-vdW": -0.3, "RPBE": -0.38}}, "rise_of_the_top_from_the_clean_face_eV": {"r²SCAN+rVV10": 0.87, "optB88-vdW": 0.76, "RPBE": 1.14, "signs": "agree"}, "entrance": "PET-MAD pressed the molecule through the layer onto the slab and lifted it off in several ways, and DFT relaxed only the highest point of the lowest one or two, with the height of its centre held and springs that keep its bonds from stretching far, which can raise it. A point whose layer then moved by over 0.8 Å is passed over, so the easiest way in may be lower. It lay 5.8 Å from the slab, and at -0.17 eV against the free molecule in rev-vdW-DF2. So no clear barrier over the gas was seen, but the potential may hide one further in. The layer moved by up to 0.4 Å in that relaxation, so a point further in may lie higher.", "rates": {"about": "By transition-state theory, at kT/h over the highest in free energy of the top and the two sides, with no tunnelling, diffusion or count of equivalent paths. Where two fragments meet, a constant is per site, and is to be multiplied by both coverages. The adsorbate's atoms vibrate harmonically on a rigid slab, with imaginary modes and those under 50 cm⁻¹ raised to that, which understates the entropy of what is loosely bound. They leave out the layer's own vibrations and the entropy of its arrangements.", "°C": [200, 300, 400], "forward": {"rev-vdW-DF2_zero_point_change_to_the_top_eV": -0.08, "rev-vdW-DF2_prefactor_over_the_top_at_300_°C_per_s": "1.7e+13", "log10_rate_constant_per_s": {"rev-vdW-DF2": [8.3, 9.3, 9.9], "r²SCAN+rVV10": [8.1, 9.1, 9.8], "optB88-vdW": [8.1, 9.0, 9.7], "RPBE": [7.6, 8.7, 9.4], "range": [0.7, 0.6, 0.5], "range_without_RPBE": [0.2, 0.3, 0.2]}}, "backward": {"rev-vdW-DF2_zero_point_change_to_the_top_eV": 0.01, "rev-vdW-DF2_prefactor_over_the_top_at_300_°C_per_s": "6.7e+12", "log10_rate_constant_per_s": {"rev-vdW-DF2": [2.6, 4.4, 5.7], "r²SCAN+rVV10": [2.1, 4.0, 5.3], "optB88-vdW": [3.2, 4.9, 6.1], "RPBE": [3.2, 4.9, 6.1], "range": [1.1, 0.9, 0.8], "range_without_RPBE": [1.1, 0.9, 0.8]}}, "from_the_gas": {"about": "Of an ideal gas that is trapped at every collision, and then either leaves or takes this step, on 15 sites a nm². It assumes a free way to where the path begins, which may be a ready hole in the layer, so the real chance may be orders of magnitude lower.", "collisions_per_site_and_s_at_10_Pa": [8400.0, 7600.0, 7000.0], "log10_chance_per_collision_if_the_way_in_is_free": {"rev-vdW-DF2": [0.0, 0.0, 0.0], "r²SCAN+rVV10": [0.0, 0.0, 0.0], "optB88-vdW": [0.0, 0.0, 0.0], "RPBE": [-0.1, -0.7, -1.4], "range": [0.1, 0.7, 1.4], "range_without_RPBE": [0.0, 0.0, 0.0]}}}, "in_rev-vdW-DF2": {"apart": {"Si3H8*": "Si to 1 Co; H to 1 Co (×3); Si to 1 Co and 1 Si (×2)", "H*": "H to 1 Co", "SiH3SiHSiH3*": "Si to 1 Co and 1 Si; H to 1 Co (×3); Si to 2 Co and 3 Si; Si to 1 Co"}, "along_the_path": {"before": {"eV_against_the_top_on_the_structures_mesh": -0.24, "parting_Si5–H7_Å": 1.86, "bonded": "Si to 1 Co; H to 1 Co (×3); Si to 1 Co and 1 Si (×2)"}, "top": {"eV_against_the_top_on_the_structures_mesh": 0.0, "parting_Si5–H7_Å": 2.78, "bonded": "Si to 1 Co; H to 1 Co (×3); Si to 1 Co and 1 Si (×2)"}, "after": {"eV_against_the_top_on_the_structures_mesh": -0.03, "parting_Si5–H7_Å": 3.03, "bonded": "Si to 1 Co; H to 1 Co (×2); Si to 1 Co and 1 Si (×2); H to 2 Co"}}, "at_the_top": {"bonds_to_the_slab_Å": {"Si1–Co(s)": [2.31], "H4–Co(s)": [1.52], "Si5–Co(s)": [2.26], "Si5–Si(s)": [2.51], "H7–Co(s)": [1.55], "Si8–Co(s)": [2.33], "Si8–Si(s)": [2.38], "H11–Co(s)": [1.51]}, "own_bonds_Å": {"Si1–H2": 1.51, "Si1–H3": 1.51, "Si1–Si5": 2.4, "Si5–H6": 1.51, "Si5–Si8": 2.66, "Si8–H9": 1.5, "Si8–H10": 1.5, "Si8–H11": 1.78}, "bader_charge_e": -0.3, "bader_charges_e": {"Si1": 1.53, "Si5": 0.69, "Si8": 1.51}, "work_function_eV": {"the_layer_alone": 4.06, "with_it": 4.24}, "wavenumbers_cm-1": "443i 127 148 160 171 225 237 270 296 318 379 395 422 475 476 538 552 600 628 673 676 720 896 903 929 1718 1848 1912 2011 2039 2042 2111 2136", "to_the_nearest_spectators_Å": ["H11–H(l) 1.96", "H9–H(l) 2.02", "H7–H(l) 2.04"], "structure_Å": "Si1 0.00 0.00 2.00; H2 -1.05 0.21 3.07; H3 1.01 -0.90 2.68; H4 -0.93 -1.53 1.31; Si5 1.26 2.03 1.80; H6 1.93 2.44 3.09; H7 3.73 2.53 0.62; Si8 -0.38 4.12 1.93; H9 0.60 4.67 2.92; H10 -1.58 3.67 2.69; H11 -0.81 5.76 1.41; Co(s) -0.74 -0.82 -0.02; Si(s) 0.27 3.22 -0.18; Co(s) 2.42 2.23 -0.14; Co(s) -0.70 5.32 -0.04; H(l) -0.13 7.00 2.77; H(l) 2.25 5.54 2.15; H(l) 4.30 1.56 2.33"}}, "notes": ["Some of the clean face's values are from a cell of another width.", "The clean face's top is no saddle."], "doubts": ["Some of these results are doubtful; see the notes after them."], "notes_on_the_results": {"doubts": ["On PET-MAD 27 of 56 starts of Si3H8* broke up, so it may split where it reaches the slab, as most of those starts put it in a ready hole in the layer. Its state is only the lowest that stayed whole.", "In rev-vdW-DF2 2 of 4 starts of Si3H8* on the clean face didn't stay as they were. The lowest of those became SiH3SiH2SiH2* + H*, 0.19 eV above the given state, which may be short-lived.", "On PET-MAD 58 of 112 starts of Si3H8* on the clean face broke up, so it may split as it lands. Its state is only the lowest that stayed whole."]}, "run_times": ["a search for a fragment's layers with the learned potential PET-MAD (288 atoms): 15,707 s on 16 vCPUs (AMD EPYC).", "anneals by molecular dynamics, and relaxations with a learned potential, and not DFT (176 atoms): 137 s on one shared H100.", "relaxations with a learned potential, and not DFT (176 atoms): 2 s on one shared H100.", "rev-vdW-DF2 relaxation of a slab in our DFT code, 4 runs (176 atoms): 297 to 622 s each on 16 vCPUs (AMD EPYC).", "rev-vdW-DF2 single point on a slab in our DFT code, with a search for lower electronic states, 4 runs (176 to 187 atoms): 99 to 3,667 s each on 16 vCPUs (AMD EPYC, Intel Xeon).", "a search for a fragment's poses with the learned potential PET-MAD (139 atoms): 1,536 s on 16 vCPUs (AMD EPYC).", "a search for a step's saddles with the learned potential PET-MAD, 2 runs (139 to 187 atoms): 1,199 to 2,252 s each on 16 vCPUs (AMD EPYC).", "a search for a fragment's poses among spectators with the learned potential PET-MAD (187 atoms): 2,033 s on 16 vCPUs (Intel Xeon).", "rev-vdW-DF2 search for a saddle and its ends in our DFT code, with the learned potential PET-MAD choosing the steps (187 atoms): 2,197 s on 16 vCPUs (AMD EPYC).", "r²SCAN+rVV10 single point on a slab in our DFT code, with a search for lower electronic states, 2 runs (176 to 187 atoms): 273 to 302 s each on 16 vCPUs (AMD EPYC, Intel Xeon).", "optB88-vdW single point on a slab in our DFT code, with a search for lower electronic states, 2 runs (176 to 187 atoms): 95 to 111 s each on 16 vCPUs (Intel Xeon).", "RPBE single point on a slab in our DFT code, with a search for lower electronic states, 2 runs (176 to 187 atoms): 43 to 51 s each on 16 vCPUs (AMD EPYC).", "rev-vdW-DF2 force constants of an adsorbate by finite differences in our DFT code, 2 runs (187 atoms): 1,483 to 1,665 s each on 16 vCPUs (Intel Xeon)."]}